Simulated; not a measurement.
{"material": "monolayer HfS₂ on ZrSiS", "family": "contacts to monolayer semiconductors", "design": {"channel": "HfS2", "contact": "ZrSiS", "face": null}, "system": "monolayer HfS₂ on ZrSiS", "channel": "HfS₂", "contact": "ZrSiS", "contact_structure": "ZrSiS type", "contact_face": "(001)", "method": "One unstrained sheet on a slab of the contact, relaxed in r²SCAN+rVV10 by our DFT code, with 0.1 eV of Gaussian smearing, from a structure that the learned potential PET-MAD had chosen and relaxed. The free sheet's HSE06 band edges, with spin–orbit shifts from r²SCAN in VASP, are placed by the electrostatic potential at the sheet's innermost atoms. The values are the cells' weighted mean.", "check_against_measurements": {"summary": "Against published spectra of 18 monolayers on clean conductors (such as those of Bruix et al.), hole barriers were 0.20 eV off (root mean square, and 0.64 at worst), and the change from one channel to another 0.13 eV off, while three monolayer transistors' electron barriers (Xing et al. and Liu et al.) were 0.16 to 0.63 eV under the calculated ones. The change from one contact to another is much less sure: in those spectra it was 0.23 eV off, no better than predicting no change (0.20), and in devices, mostly of thicker flakes that were calculated as one sheet, it was 0.34 eV off against 0.42, a gain that rests on one laboratory's series, with only 5 of 14 large calculated changes measured at half their size or more. One more measured contact gave no result, as its relaxation didn't settle. A later comparison, with one spectrum each of MoSSe, WSSe, PtTe₂, phosphorene, arsenene and PbI₂ (such as that of Sakano et al.), was worse: their hole barriers were 0.38 eV off (0.73 for phosphorene), and a change of channel 0.41 eV, against 0.73 for predicting none. Beyond those, only the dichalcogenides of Mo and W, PtSe₂, InSe and GaSe were compared. The other properties, the metallic compounds and most of the other contacts weren't.", "properties": {"electron barrier": {"bar": "missed, with an error of 0.23 eV in a change of contact in spectra, against 0.20 for predicting no change, though it met the bar in devices and, over all the spectra, for a change of channel", "least_change_taken_as_resolved": "0.45 eV"}, "hole barrier": {"bar": "missed, with an error of 0.23 eV in a change of contact in spectra, against 0.20 for predicting no change, though it met the bar in devices and, over all the spectra, for a change of channel", "least_change_taken_as_resolved": "0.45 eV"}}, "failed": {"a barrier's change between two contacts, against spectra": "an error in a change of 0.23 eV, against a bar of 0.40 and 0.20 for predicting no change, though it beat that against devices"}}, "limits": "This is an ideal, clean and static contact to an undoped sheet, unlike a metal that is evaporated straight onto one. The free sheet's edges are moved rigidly, which leaves out the contact's screening of the gap and the mixing of their states. Barriers read from transistors can be far lower. Only pure Fe, Co and Ni have spin, and no charge density wave is looked for. The sheet can shift one thin slab's work function by up to about 0.3 eV.", "definitions": "The electron barrier is the sheet's conduction edge less the Fermi level, and the hole barrier the Fermi level less its valence edge. The spacing is between the two facing planes of atoms. The work of separation parts the two without letting either relax.", "free_sheet": {"structure": "1T", "lattice_A": [3.633, 3.633], "ionisation_energy_eV": 6.946, "electron_affinity_eV": 4.893}, "values": {"electron_barrier_eV": 0.274, "hole_barrier_eV": 1.779, "work_function_of_slab_underside_eV": 4.823, "vacuum_level_change_on_adding_sheet_eV": 0.336, "rigid_work_of_separation_J_per_m2": 0.26, "spacing_between_outer_planes_A": 3.29}, "cells": [{"contact_thickness": "2 layers", "contact_strains": [0.0247, -0.0319], "area_A2": 137.18, "weight": 1, "values": {"electron_barrier_eV": 0.274, "hole_barrier_eV": 1.779, "work_function_of_slab_underside_eV": 4.823, "vacuum_level_change_on_adding_sheet_eV": 0.336, "rigid_work_of_separation_J_per_m2": 0.26, "spacing_between_outer_planes_A": 3.29}, "largest_force_eV_per_A": 0.021, "structure_from_learned_potential": {"cell_A": [[-10.9, 0.0, 0.0], [3.633, -12.586, 0.0], [0.0, 0.0, 34.649]], "symbols": ["Hf", "S", "S", "Hf", "S", "S", "Hf", "S", "S", "Hf", "S", "S", "Hf", "S", "S", "Hf", "S", "S", "Hf", "S", "S", "Hf", "S", "S", "Hf", "S", "S", "Hf", "S", "S", "Hf", "S", "S", "Hf", "S", "S", "S", "S", "S", "S", "S", "S", "S", "S", "S", "S", "S", "Zr", "Zr", "Zr", "Zr", "Zr", "Zr", "Zr", "Zr", "Zr", "Zr", "Zr", "Si", "Si", "Si", "Si", "Si", "Si", "Si", "Si", "Si", "Si", "Si", "Si", "Si", "Si", "Si", "Si", "Si", "Si", "Si", "Si", "Si", "Si", "Zr", "Zr", "Zr", "Zr", "Zr", "Zr", "Zr", "Zr", "Zr", "Zr", "Zr", "S", "S", "S", "S", "S", "S", "S", "S", "S", "S", "S", "S", "S", "S", "S", "S", "S", "S", "S", "S", "S", "S", "Zr", "Zr", "Zr", "Zr", "Zr", "Zr", "Zr", "Zr", "Zr", "Zr", "Zr", "Si", "Si", "Si", "Si", "Si", "Si", "Si", "Si", "Si", "Si", "Si", "Si", "Si", "Si", "Si", "Si", "Si", "Si", "Si", "Si", "Si", "Si", "Zr", "Zr", "Zr", "Zr", "Zr", "Zr", "Zr", "Zr", "Zr", "Zr", "Zr", "S", "S", "S", "S", "S", "S", "S", "S", "S", "S", "S"], "positions_A": [[-7.19, -14.777, 26.144], [-7.204, -12.688, 27.589], [-5.374, -13.717, 24.721], [-9.012, -11.623, 26.161], [-8.985, -9.544, 27.625], [-7.192, -10.568, 24.734], [-10.812, -8.477, 26.238], [-10.811, -6.355, 27.63], [-8.999, -7.432, 24.778], [-3.553, -14.769, 26.158], [-3.564, -12.686, 27.609], [-1.747, -13.691, 24.716], [-5.382, -11.63, 26.186], [-5.377, -9.536, 27.627], [-3.56, -10.572, 24.776], [-7.18, -8.479, 26.194], [-7.161, -6.366, 27.605], [-5.355, -7.448, 24.741], [-8.99, -5.331, 26.191], [-9.004, -3.216, 27.589], [-7.178, -4.282, 24.721], [0.079, -14.77, 26.119], [0.088, -12.696, 27.586], [1.896, -13.712, 24.683], [-1.743, -11.621, 26.204], [-1.738, -9.532, 27.649], [0.062, -10.547, 24.769], [-3.551, -8.482, 26.218], [-3.553, -6.359, 27.608], [-1.722, -7.453, 24.785], [-5.358, -5.333, 26.148], [-5.355, -3.227, 27.567], [-3.533, -4.3, 24.69], [-1.727, -5.337, 26.176], [-1.746, -3.219, 27.571], [0.095, -4.306, 24.729], [1.318, -8.02, 21.425], [0.34, -11.454, 21.429], [0.013, 0.0, 21.443], [-0.99, -3.428, 21.437], [-1.985, -6.858, 21.422], [-2.961, -10.295, 21.422], [-4.293, -2.294, 21.438], [-5.291, -5.722, 21.439], [-6.269, -9.154, 21.439], [-7.588, -1.145, 21.435], [-8.595, -4.58, 21.435], [-0.821, -9.155, 20.464], [-5.443, -0.003, 20.471], [-2.14, -1.146, 20.481], [-3.138, -4.575, 20.479], [-4.128, -8.008, 20.467], [-5.111, -11.441, 20.467], [-6.441, -3.436, 20.472], [-7.432, -6.868, 20.469], [2.485, -10.301, 20.47], [-9.739, -2.287, 20.472], [0.165, -5.72, 20.466], [0.829, -9.728, 18.293], [-3.795, -0.575, 18.297], [-0.494, -1.717, 18.297], [-1.487, -5.148, 18.296], [-2.476, -8.582, 18.293], [-3.465, -12.016, 18.294], [-4.788, -4.006, 18.297], [-5.78, -7.438, 18.295], [-6.768, -10.871, 18.295], [-8.091, -2.862, 18.296], [1.817, -6.294, 18.294], [-0.329, -7.438, 18.301], [-1.318, -10.872, 18.302], [1.985, -12.016, 18.305], [-2.641, -2.861, 18.307], [-3.633, -6.292, 18.304], [-4.623, -9.725, 18.302], [-5.943, -1.718, 18.304], [-6.936, -5.15, 18.304], [-7.925, -8.583, 18.303], [-9.246, -0.573, 18.304], [0.661, -4.004, 18.303], [1.321, -8.009, 16.125], [0.33, -11.442, 16.125], [0.0, 0.0, 16.125], [-0.991, -3.432, 16.125], [-1.982, -6.865, 16.125], [-2.973, -10.298, 16.125], [-4.294, -2.288, 16.125], [-5.285, -5.721, 16.125], [-6.276, -9.153, 16.125], [-7.597, -1.144, 16.125], [-8.588, -4.577, 16.125], [-0.826, -9.153, 15.221], [-5.45, 0.0, 15.221], [-2.147, -1.144, 15.221], [-3.138, -4.577, 15.221], [-4.129, -8.009, 15.221], [-5.12, -11.442, 15.221], [-6.441, -3.432, 15.221], [-7.432, -6.865, 15.221], [2.477, -10.298, 15.221], [-9.744, -2.288, 15.221], [0.165, -5.721, 15.221], [1.321, -8.009, 13.226], [0.33, -11.442, 13.226], [0.0, 0.0, 13.226], [-0.991, -3.432, 13.226], [-1.982, -6.865, 13.226], [-2.973, -10.298, 13.226], [-4.294, -2.288, 13.226], [-5.285, -5.721, 13.226], [-6.276, -9.153, 13.226], [-7.597, -1.144, 13.226], [-8.588, -4.577, 13.226], [-0.826, -9.153, 12.323], [-5.45, 0.0, 12.323], [-2.147, -1.144, 12.323], [-3.138, -4.577, 12.323], [-4.129, -8.009, 12.323], [-5.12, -11.442, 12.323], [-6.441, -3.432, 12.323], [-7.432, -6.865, 12.323], [2.477, -10.298, 12.323], [-9.744, -2.288, 12.323], [0.165, -5.721, 12.323], [0.826, -9.726, 10.146], [-3.798, -0.572, 10.146], [-0.495, -1.716, 10.146], [-1.486, -5.149, 10.146], [-2.477, -8.581, 10.146], [-3.468, -12.014, 10.146], [-4.789, -4.005, 10.146], [-5.78, -7.437, 10.146], [-6.771, -10.87, 10.146], [-8.092, -2.86, 10.146], [1.817, -6.293, 10.146], [-0.33, -7.437, 10.146], [-1.321, -10.87, 10.146], [1.982, -12.014, 10.146], [-2.642, -2.86, 10.146], [-3.633, -6.293, 10.146], [-4.624, -9.726, 10.146], [-5.945, -1.716, 10.146], [-6.936, -5.149, 10.146], [-7.927, -8.581, 10.146], [-9.248, -0.572, 10.146], [0.661, -4.005, 10.146], [1.321, -8.009, 7.974], [0.33, -11.442, 7.974], [0.0, 0.0, 7.974], [-0.991, -3.432, 7.974], [-1.982, -6.865, 7.974], [-2.973, -10.298, 7.974], [-4.294, -2.288, 7.974], [-5.285, -5.721, 7.974], [-6.276, -9.153, 7.974], [-7.597, -1.144, 7.974], [-8.588, -4.577, 7.974], [-0.826, -9.153, 7.0], [-5.45, 0.0, 7.0], [-2.147, -1.144, 7.0], [-3.138, -4.577, 7.0], [-4.129, -8.009, 7.0], [-5.12, -11.442, 7.0], [-6.441, -3.432, 7.0], [-7.432, -6.865, 7.0], [2.477, -10.298, 7.0], [-9.744, -2.288, 7.0], [0.165, -5.721, 7.0]]}, "structure_after_dft": {"cell_A": [[-10.9, 0.0, 0.0], [3.633, -12.586, 0.0], [0.0, 0.0, 34.649]], "symbols": ["Hf", "S", "S", "Hf", "S", "S", "Hf", "S", "S", "Hf", "S", "S", "Hf", "S", "S", "Hf", "S", "S", "Hf", "S", "S", "Hf", "S", "S", "Hf", "S", "S", "Hf", "S", "S", "Hf", "S", "S", "Hf", "S", "S", "S", "S", "S", "S", "S", "S", "S", "S", "S", "S", "S", "Zr", "Zr", "Zr", "Zr", "Zr", "Zr", "Zr", "Zr", "Zr", "Zr", "Zr", "Si", "Si", "Si", "Si", "Si", "Si", "Si", "Si", "Si", "Si", "Si", "Si", "Si", "Si", "Si", "Si", "Si", "Si", "Si", "Si", "Si", "Si", "Zr", "Zr", "Zr", "Zr", "Zr", "Zr", "Zr", "Zr", "Zr", "Zr", "Zr", "S", "S", "S", "S", "S", "S", "S", "S", "S", "S", "S", "S", "S", "S", "S", "S", "S", "S", "S", "S", "S", "S", "Zr", "Zr", "Zr", "Zr", "Zr", "Zr", "Zr", "Zr", "Zr", "Zr", "Zr", "Si", "Si", "Si", "Si", "Si", "Si", "Si", "Si", "Si", "Si", "Si", "Si", "Si", "Si", "Si", "Si", "Si", "Si", "Si", "Si", "Si", "Si", "Zr", "Zr", "Zr", "Zr", "Zr", "Zr", "Zr", "Zr", "Zr", "Zr", "Zr", "S", "S", "S", "S", "S", "S", "S", "S", "S", "S", "S"], "positions_A": [[-7.184, -14.772, 26.129], [-7.199, -12.691, 27.591], [-5.372, -13.706, 24.708], [-9.004, -11.621, 26.157], [-8.988, -9.542, 27.628], [-7.184, -10.566, 24.731], [-10.812, -8.474, 26.226], [-10.812, -6.354, 27.624], [-8.998, -7.433, 24.764], [-3.548, -14.766, 26.138], [-3.557, -12.691, 27.607], [-1.744, -13.687, 24.7], [-5.374, -11.625, 26.183], [-5.376, -9.534, 27.634], [-3.557, -10.567, 24.767], [-7.179, -8.475, 26.19], [-7.163, -6.362, 27.603], [-5.354, -7.45, 24.736], [-8.99, -5.328, 26.174], [-9.001, -3.217, 27.581], [-7.178, -4.282, 24.706], [0.084, -14.768, 26.106], [0.089, -12.697, 27.585], [1.901, -13.706, 24.674], [-1.737, -11.62, 26.192], [-1.735, -9.535, 27.65], [0.071, -10.547, 24.756], [-3.549, -8.478, 26.213], [-3.552, -6.355, 27.606], [-1.725, -7.454, 24.77], [-5.357, -5.329, 26.138], [-5.354, -3.224, 27.56], [-3.534, -4.298, 24.679], [-1.726, -5.333, 26.16], [-1.742, -3.219, 27.564], [0.095, -4.301, 24.712], [1.314, -8.018, 21.426], [0.337, -11.454, 21.428], [0.009, 0.001, 21.449], [-0.995, -3.425, 21.438], [-1.987, -6.854, 21.42], [-2.962, -10.292, 21.42], [-4.292, -2.293, 21.439], [-5.292, -5.717, 21.444], [-6.272, -9.15, 21.444], [-7.588, -1.144, 21.438], [-8.598, -4.578, 21.439], [-0.825, -9.154, 20.45], [-5.446, -0.002, 20.457], [-2.144, -1.145, 20.466], [-3.141, -4.574, 20.463], [-4.13, -8.006, 20.458], [-5.118, -11.441, 20.46], [-6.441, -3.433, 20.463], [-7.432, -6.864, 20.461], [2.48, -10.3, 20.461], [-9.744, -2.287, 20.463], [0.163, -5.719, 20.456], [0.828, -9.727, 18.286], [-3.796, -0.574, 18.288], [-0.495, -1.716, 18.29], [-1.488, -5.146, 18.287], [-2.478, -8.58, 18.285], [-3.467, -12.014, 18.288], [-4.79, -4.004, 18.289], [-5.781, -7.436, 18.288], [-6.77, -10.87, 18.289], [-8.092, -2.86, 18.29], [1.816, -6.293, 18.288], [-0.331, -7.436, 18.294], [-1.32, -10.871, 18.295], [1.983, -12.015, 18.298], [-2.642, -2.86, 18.298], [-3.634, -6.291, 18.297], [-4.624, -9.725, 18.297], [-5.945, -1.717, 18.297], [-6.937, -5.148, 18.298], [-7.927, -8.582, 18.298], [-9.248, -0.572, 18.299], [0.66, -4.003, 18.297], [1.321, -8.009, 16.104], [0.33, -11.442, 16.104], [0.0, 0.0, 16.104], [-0.991, -3.432, 16.104], [-1.982, -6.865, 16.104], [-2.973, -10.298, 16.104], [-4.294, -2.288, 16.104], [-5.285, -5.721, 16.104], [-6.276, -9.153, 16.104], [-7.597, -1.144, 16.104], [-8.588, -4.577, 16.104], [-0.826, -9.153, 15.214], [-5.45, 0.0, 15.214], [-2.147, -1.144, 15.214], [-3.138, -4.577, 15.214], [-4.129, -8.009, 15.214], [-5.12, -11.442, 15.214], [-6.441, -3.432, 15.214], [-7.432, -6.865, 15.214], [2.477, -10.298, 15.214], [-9.744, -2.288, 15.214], [0.165, -5.721, 15.214], [1.321, -8.009, 13.236], [0.33, -11.442, 13.236], [0.0, 0.0, 13.236], [-0.991, -3.432, 13.236], [-1.982, -6.865, 13.236], [-2.973, -10.298, 13.236], [-4.294, -2.288, 13.236], [-5.285, -5.721, 13.236], [-6.276, -9.153, 13.236], [-7.597, -1.144, 13.236], [-8.588, -4.577, 13.236], [-0.826, -9.153, 12.347], [-5.45, 0.0, 12.347], [-2.147, -1.144, 12.347], [-3.138, -4.577, 12.347], [-4.129, -8.009, 12.347], [-5.12, -11.442, 12.347], [-6.441, -3.432, 12.347], [-7.432, -6.865, 12.347], [2.477, -10.298, 12.347], [-9.744, -2.288, 12.347], [0.165, -5.721, 12.347], [0.826, -9.726, 10.158], [-3.798, -0.572, 10.158], [-0.495, -1.716, 10.158], [-1.486, -5.149, 10.158], [-2.477, -8.581, 10.158], [-3.468, -12.014, 10.158], [-4.789, -4.005, 10.158], [-5.78, -7.437, 10.158], [-6.771, -10.87, 10.158], [-8.092, -2.86, 10.158], [1.817, -6.293, 10.158], [-0.33, -7.437, 10.158], [-1.321, -10.87, 10.158], [1.982, -12.014, 10.158], [-2.642, -2.86, 10.158], [-3.633, -6.293, 10.158], [-4.624, -9.726, 10.158], [-5.945, -1.716, 10.158], [-6.936, -5.149, 10.158], [-7.927, -8.581, 10.158], [-9.248, -0.572, 10.158], [0.661, -4.005, 10.158], [1.321, -8.009, 7.993], [0.33, -11.442, 7.993], [0.0, 0.0, 7.993], [-0.991, -3.432, 7.993], [-1.982, -6.865, 7.993], [-2.973, -10.298, 7.993], [-4.294, -2.288, 7.993], [-5.285, -5.721, 7.993], [-6.276, -9.153, 7.993], [-7.597, -1.144, 7.993], [-8.588, -4.577, 7.993], [-0.826, -9.153, 7.003], [-5.45, 0.0, 7.003], [-2.147, -1.144, 7.003], [-3.138, -4.577, 7.003], [-4.129, -8.009, 7.003], [-5.12, -11.442, 7.003], [-6.441, -3.432, 7.003], [-7.432, -6.865, 7.003], [2.477, -10.298, 7.003], [-9.744, -2.288, 7.003], [0.165, -5.721, 7.003]]}}], "notes_on_the_results": {"notes": ["in the slab's own method the sheet's conduction edge lies at +0.09 eV from the Fermi level, so with 0.1 eV of smearing electrons enter that band and hold the Fermi level there; the electron barrier uses HSE06's edge with its spin–orbit shift, which lies at +0.19 eV from that one"]}, "run_times": ["starting structure from the learned potential PET-MAD (168 atoms): 54 s on 16 vCPUs (AMD EPYC).", "r²SCAN+rVV10 relaxation in our DFT code (168 atoms): 484 s on 60 vCPUs (AMD EPYC).", "r²SCAN+rVV10 single point in our DFT code (168 atoms): 218 s on 60 vCPUs (AMD EPYC).", "r²SCAN+rVV10 single points on the whole and its two parts in our DFT code (168 atoms): 373 s on 60 vCPUs (AMD EPYC)."]}